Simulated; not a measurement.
{"fragment": "cyclo[C(CH(CH3)2)CH2CH2CH(CH3)CH2CH2]", "formula": "C10H19", "face": "Ru(0001)", "about": "Part of a network of reactions for the thermal atomic layer deposition of Ru on itself. The slab was cut from the crystal at rev-vdW-DF2's lattice (a = 2.711, c = 4.276 Å), and is 6.4 Å thick, with its lowest 50% of atoms held. In rev-vdW-DF2's tests of this slab with Cl, CO and an adatom, a finer k-mesh than the energies' moved an energy of adsorption by up to 0.01 eV (0.5%), a wider cell (where the site was the same) by 0.01 eV (0.6%), and more held layers by 0.07 eV (3.3%), where the percentages are of those energies' mean size.", "method": "Plane-wave PAW DFT. rev-vdW-DF2 made the structures and vibrations, from starts that learned potentials proposed, and r²SCAN+rVV10, optB88-vdW and RPBE are single points on those structures. optB88-vdW is close kin to rev-vdW-DF2, so their agreement shows little, and RPBE has no dispersion, so it binds large fragments too weakly. A star marks what is adsorbed. Each fragment is alone in its cell on a clean face, where a film that grows is crowded and rough. Energies are electronic, with no zero-point energy unless they say so. The slab is Ru100, with its lowest 50 atoms held, in a cell of 1.59 nm² by 25 Å, with a dipole correction. Its k-mesh is 2×2 shifted for structures and 3×3 shifted for energies, which are extrapolated from a Gaussian smearing of 0.2 eV. Each energy had a search for lower electronic states. rev-vdW-DF2's also tested for a magnet, and the other methods have spin only where it found one. Free molecules and solids were relaxed in rev-vdW-DF2 too, in cells and meshes of their own, and each method has one cutoff for them and the slab. Atoms count as bonded within 1.22 times the sum of their covalent radii plus 0.1 Å, and hollows of different stacking aren't told apart. Wavenumbers are with the slab held still, so by the reduced mass the stretch of a bond to one of its atoms is too low, by up to about half where that atom is much the lighter.", "search": "The learned potential PET-MAD relaxed 64 starts, which were made by docking it at random sites. It then tried 32 changes to the lowest. Another learned potential relaxed 96 more starts. DFT relaxed 4 of the proposed structures.", "known_errors": ["Against 9 binding energies of H, O and small molecules on Ru, Rh and Ir, derived from measurements, the mean absolute error was 0.33 eV (29% of the mean size) in rev-vdW-DF2, 0.49 (43%) in r²SCAN+rVV10, 0.33 (29%) in optB88-vdW and 0.29 (25%) in RPBE. In rev-vdW-DF2, all of them were too strong. RPBE's error is mostly that of NH₃ and two alkanes, which it binds too weakly or not at all. In rev-vdW-DF2, 7 differences between them of over 0.2 eV (0.61 on average) were 25% off, and 100% had the right sign. So rev-vdW-DF2 missed our pass mark (0.2 eV and 25%, with differences under 50% off and 85% right in sign). Trends between faces are barely tested. No measured case had a halogen, a precursor or a large ligand, or was on Mo or a compound.", "A random 75 early fragments were searched again, about three times as hard and from another seed. In rev-vdW-DF2 that found a state over 0.1 eV lower (3% of a mean formation energy) in 6 of them, by at most 0.8 eV. The larger ones among them had had about 50 to 65 starts on PET-MAD, where later ones have 112."], "formation_energy_eV": {"reaction": "10 CH4(g) → cyclo[C(CH(CH3)2)CH2CH2CH(CH3)CH2CH2]* + 10.5 H2(g)", "rev-vdW-DF2": 5.92, "r²SCAN+rVV10": 6.46, "optB88-vdW": 5.92, "RPBE": 9.98, "range": "4.06 eV, 57% of their mean size (0.54 eV without RPBE)", "signs": "agree"}, "in_rev-vdW-DF2": {"bonded": "C to 1 Ru; H to 1 Ru (×3)", "bonds_to_the_slab_Å": {"C13–Ru(s)": [2.26], "H15–Ru(s)": [1.96], "H23–Ru(s)": [1.95], "H29–Ru(s)": [1.92]}, "own_bonds_Å": {"C1–C5": 1.52, "C5–C7": 1.52, "C7–C10": 1.52, "C10–C13": 1.54, "C13–C14": 1.55, "C14–H15": 1.15, "C14–C16": 1.54, "C14–C20": 1.52, "C13–C24": 1.53, "C5–C27": 1.53, "C24–C27": 1.52}, "bader_charge_e": -0.12, "bader_charges_e": {"C1": 0.02, "C5": 0.07, "C7": 0.04, "C10": 0.03, "C13": -0.13, "C14": 0.06, "C16": 0.02, "C20": -0.02, "C24": 0.03, "C27": 0.03}, "work_function_eV": {"clean": 5.29, "with_it": 4.26}, "d_band_centre_of_the_bonded_atoms_when_clean_eV": -1.46, "largest_move_of_a_slab_atom_Å": 0.1, "wavenumbers_cm-1": "50 70 75 100 145 150 158 163 217 229 254 290 305 318 336 353 396 415 436 469 488 530 592 709 715 768 804 852 876 887 911 915 925 949 982 1007 1029 1042 1048 1069 1079 1088 1101 1145 1180 1192 1204 1220 1240 1262 1273 1280 1288 1297 1310 1329 1346 1351 1353 1360 1378 1391 1402 1423 1432 1435 1457 1505 2395 2517 2563 2597 2627 2830 2857 2874 2884 2891 2934 2937 2960 2962 2973 3001 3005 3010 3026", "poses_and_their_eV_above_it_on_the_structures_mesh": [["C to 1 Ru; H to 1 Ru (×3)", 0.0], ["H to 1 Ru (×3); C to 1 Ru", 0.04], ["H to 1 Ru (×3); C to 1 Ru", 0.08]], "structure_Å": "C1 0.00 0.00 3.73; H2 -0.14 -0.41 2.71; H3 -0.85 -0.34 4.34; H4 0.92 -0.45 4.14; C5 0.09 1.52 3.69; H6 0.22 1.90 4.73; C7 -1.18 2.16 3.13; H8 -2.07 1.84 3.69; H9 -1.33 1.74 2.09; C10 -1.10 3.68 3.08; H11 -2.04 4.07 2.65; H12 -1.08 4.04 4.14; C13 0.12 4.26 2.34; C14 0.26 5.77 2.68; H15 0.97 6.27 1.93; C16 0.97 6.12 4.01; H17 0.90 7.21 4.18; H18 0.50 5.61 4.86; H19 2.04 5.87 3.99; C20 -1.06 6.52 2.66; H21 -0.92 7.61 2.56; H22 -1.64 6.35 3.58; H23 -1.81 6.13 1.90; C24 1.38 3.52 2.80; H25 1.65 3.84 3.82; H26 2.28 3.82 2.19; C27 1.29 2.00 2.88; H28 2.24 1.58 3.26; H29 1.16 1.48 1.88; Ru(s) -0.11 4.09 0.10; Ru(s) 1.23 6.45 0.00; Ru(s) -1.51 6.45 0.00; Ru(s) 1.24 1.72 -0.02"}, "doubts": ["Some of these results are doubtful; see the notes after them."], "notes_on_the_results": {"doubts": ["In DFT 1 of its 4 starts didn't stay whole, and the lowest of those became cyclo[C(C(CH3)2)CH2CH2CH(CH3)CH2CH2]* + H*, so this minimum may be a high and short-lived one, whose energy is no guide to how strongly the face binds it."]}, "run_times": ["a search for a fragment's poses with the learned potential PET-MAD (129 atoms): 372 s on 16 vCPUs (AMD EPYC).", "relaxations with a learned potential, and not DFT (129 atoms): 18 s on one shared H100.", "rev-vdW-DF2 relaxation of a slab, 5 runs (100 to 129 atoms): 82 to 465 s each on 16 vCPUs (AMD EPYC).", "rev-vdW-DF2 single point on a slab, with a search for lower electronic states, 3 runs (100 to 129 atoms): 47 to 779 s each on 16 vCPUs (AMD EPYC).", "r²SCAN+rVV10 single point on a slab, with a search for lower electronic states, 2 runs (100 to 129 atoms): 266 to 325 s each on 16 vCPUs (AMD EPYC).", "optB88-vdW single point on a slab, with a search for lower electronic states, 2 runs (100 to 129 atoms): 78 to 99 s each on 16 vCPUs (AMD EPYC).", "RPBE single point on a slab, with a search for lower electronic states, 2 runs (100 to 129 atoms): 54 to 87 s each on 16 vCPUs (AMD EPYC).", "rev-vdW-DF2 force constants of an adsorbate by finite differences in the DFT code, 5 runs (129 atoms): 971 to 1,451 s each on 16 vCPUs (AMD EPYC)."]}